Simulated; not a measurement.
{"material": "A free film of layered hexagonal (P6₃/mmc) ZnO with (0001) faces, 6 layers of cations thick, at its crystal's own lattice, bare", "series": ["A free film of ZnO, about 1.5 nm thick, at its crystal's own lattice, bare. What changes is the phase and its face.", "A free film of a compound in the phase layered hexagonal (P6₃/mmc) with (0001) faces, 6 layers of cations thick, at its crystal's own lattice, bare. What changes is the compound.", "A free film of layered hexagonal (P6₃/mmc) ZnO with (0001) faces, at its crystal's own lattice, bare. What changes is the thickness."], "method": "Plane-wave PAW DFT in VASP 6.6.1, with static nuclei and a 600 eV cutoff, on a neutral periodic film of Zn6O6 with 14 Å of vacuum and a dipole correction. It was cut from the crystal's r²SCAN+rVV10 structure (indexed on a cell of 3.418, 3.418 and 4.447 Å at 90.0°, 90.0° and 120.0°), with a face of 3.418 × 3.418 Å at 60.0°. Energies are on a 3×6 k-mesh that is shifted off Γ. Levels are on a 6×6 one with Γ, which can miss a band's edge, and so are HSE06's energies, as differences from r²SCAN+rVV10's. One-shot HSE06 is HSE06's energy and levels on r²SCAN+rVV10's orbitals, without self-consistency. There is no vibrational energy, substrate or electrode. The learned potential PET-MAD, with an electrostatic term of ours, relaxed 119 arrangements of a face on 1 cut between the layers of cations, with the inside held, and then 10 whole films. With its steps, r²SCAN+rVV10 relaxed 1 structure. No larger cell was searched, and no other phase unless the film fell into it. Every atom was free, with no symmetry. The other functionals' values are single points on that structure and on its crystal's. By our own marks, a film keeps its phase if at most a twentieth of its middle layers' bonds break, as few are new, and as vectors they lie within 0.28 Å of the crystal's on average. A bond that moves by over 1.2 Å counts as broken.", "known_errors": ["r²SCAN+rVV10's bare surface energies, as means over Wulff shapes, against 17 measured on oxides, nearly all by calorimetry on powders: 28% off on average (our mark is 25%), and 7 are too large in size; the changes between them are 79% off (mark 50%), and 37 of 49 go the right way. This missed our marks. The measurements disagree too: monoclinic ZrO2 has 3.45 J/m² by its heat of solution (Radha et al., 2009), and 1.93 by that of adsorbing water (Drazin and Castro, 2015).", "r²SCAN+rVV10's shifts of the outer atoms, against 18 from diffraction on TiO2, Al2O3, MgO and ZnO: 64% off on average (our mark is 40%), and 12 are too large in size; 16 of 18 have the right sign. This missed our marks.", "The crystals' ionisation energies in HSE06, one-shot or self-consistent, against 9 from photoemission on oxides and GaN: 7% off on average (our mark is 10%), and 3 are too large in size; the changes between them are 71% off (mark 50%), and 24 of 27 go the right way. This missed our marks.", "A search with twice the effort, from another seed, found a lower form, by over 0.02 J/m², in 0 of 40 bare films that keep their phase. The largest gain was 0.00 J/m², or 0% of their mean surface energy.", "The records give the forms so found, but a film with no such start may have missed as much.", "In PBEsol, Quantum ESPRESSO's energies for each area differ from VASP's by 1.1% on average, in 82 of our bare films.", "On average over the 27 of our bare ZnO films that had both, one-shot HSE06 differs from self-consistent HSE06 by 0.4% in the energy for each area, +0.32 eV (+5.0%) in the ionisation energy and +0.09 eV (+3.4%) in the gap."], "thickness_at_the_crystal's_density_nm": 1.33, "r²SCAN+rVV10_phase": "Of the 20 bonds that its middle has as cut, it has broken 0, and it has made 0 new. As vectors they lie 0.01 Å from the crystal's. The coordination there is 4.4. So it keeps its phase.", "energies": {"about": "The film's energy over that of its crystal, for the area of its two faces, so it's their mean.", "surface_energy_J_per_m2": {"r²SCAN+rVV10": 0.738, "r²SCAN": 0.539, "PBEsol": 0.467, "LDA": 0.652, "one-shot HSE06": 0.377, "HSE06": 0.377, "spread_as_percent_of_the_main_value": 49}, "the_compound's_usual_phase": "wurtzite (P6₃mc)", "the_film's_energy_over_that_phase's_crystal_meV_per_cation": {"r²SCAN+rVV10": 262.2, "r²SCAN": 231.9, "PBEsol": 221.0, "LDA": 260.9, "one-shot HSE06": 209.5, "HSE06": 211.4}, "its_own_crystal's_part_of_that_meV_per_cation": {"r²SCAN+rVV10": 106.9, "r²SCAN": 118.4, "PBEsol": 122.7, "LDA": 123.7, "one-shot HSE06": 130.2, "HSE06": 132.1}}, "r²SCAN+rVV10_stress": {"about": "The film's stress beyond its crystal's, as the mean of its two faces. It's positive where a face would shrink, and x is along the cell's first axis.", "surface_stress_N_per_m": {"xx": 2.85, "yy": 2.84, "xy": 0.0}}, "levels_eV": {"the_top's_vacuum_over_the_bottom's": {"r²SCAN+rVV10": -0.02, "r²SCAN": -0.02, "PBEsol": -0.01, "LDA": -0.01, "HSE06": -0.02}, "about_the_edges": "Against the vacuum beside each face. The film's own edges are its last filled and first empty levels, wherever in the film they lie. The crystal's edges are those of the bulk, placed by the mean potential at the middle layers' cations, so they leave out surface states and confinement.", "the_film's_own_edges": {"r²SCAN+rVV10": {"top": {"ionisation_energy": 5.76, "electron_affinity": 4.13}, "bottom": {"ionisation_energy": 5.77, "electron_affinity": 4.15}, "gap": 1.63}, "one-shot HSE06": {"top": {"ionisation_energy": 6.81, "electron_affinity": 3.82}, "bottom": {"ionisation_energy": 6.82, "electron_affinity": 3.83}, "gap": 2.99}, "HSE06": {"top": {"ionisation_energy": 6.47, "electron_affinity": 3.55}, "bottom": {"ionisation_energy": 6.49, "electron_affinity": 3.57}, "gap": 2.92}}, "the_crystal's_edges": {"r²SCAN+rVV10": {"top": {"ionisation_energy": 5.68, "electron_affinity": 4.26}, "bottom": {"ionisation_energy": 5.69, "electron_affinity": 4.28}, "gap": 1.41}, "one-shot HSE06": {"top": {"ionisation_energy": 6.67, "electron_affinity": 3.94}, "bottom": {"ionisation_energy": 6.69, "electron_affinity": 3.95}, "gap": 2.74}, "HSE06": {"top": {"ionisation_energy": 6.35, "electron_affinity": 3.65}, "bottom": {"ionisation_energy": 6.37, "electron_affinity": 3.67}, "gap": 2.7}}}, "r²SCAN+rVV10_structure": {"about": "Coordinations are Hoppe's effective ones, with their weighted bond lengths. An anion's charge is Bader's, with its hydrogens'. A face's anions are those down to 1.2 Å under its outer layer of cations.", "space_group_within_0.05_A": "P-3m1", "its_cut_leaves_two_like_faces": true, "the_crystal": {"coordination": 4.4, "bond_A": 2.027, "bader_charge_e": 1.29, "anions": ["2 O on 5 cations at 2.07 Å, -1.29 e"]}, "layers_of_cations_from_the_top": {"coordination": [3.7, 4.4, 4.4, 4.4, 4.4, 3.7], "bond_A": [2.002, 2.027, 2.027, 2.027, 2.027, 2.002], "bader_charge_e": [1.27, 1.29, 1.29, 1.29, 1.29, 1.27]}, "spacings_between_them_A": [2.175, 2.233, 2.219, 2.232, 2.175], "their_changes_from_the_crystal's_percent": [-2.2, 0.4, -0.2, 0.4, -2.2], "each_face's_anions_and_any_foreign_ones_inside": {"top": ["1 O on 4 cations at 2.04 Å, -1.26 e"], "bottom": ["1 O on 4 cations at 2.04 Å, -1.26 e"]}, "cell_A": [[3.418, 0.0, 0.0], [1.709, 2.96, 0.0], [0.0, 0.0, 25.1]], "fractional_positions": {"O": "0.3347 0.3319 0.7219; 0.6677 0.6662 0.6326; 0.3337 0.3344 0.5443; 0.6665 0.6691 0.4556; 0.3325 0.3369 0.3674; 0.6658 0.6704 0.2781", "Zn": "0.6680 0.6652 0.7198; 0.3344 0.3329 0.6332; 0.6670 0.6678 0.5442; 0.3332 0.3358 0.4558; 0.6657 0.6704 0.3669; 0.3326 0.3372 0.2802"}}, "run_times": ["a crystal's r²SCAN+rVV10 relaxation in VASP, with steps from PET-MAD, 2 runs (4 atoms): 283 to 322 s each on 8 vCPUs (AMD EPYC).", "a search of the faces with the learned potential PET-MAD, 2 runs (12 atoms): 34 to 40 s each on 16 vCPUs (Intel Xeon).", "a film's r²SCAN+rVV10 relaxation in VASP, with steps from PET-MAD (12 atoms): 249 s on 8 vCPUs (Intel Xeon).", "a film's single points in VASP, in r²SCAN+rVV10, r²SCAN, PBEsol and the LDA, with Bader's charges by critic2 (12 atoms): 477 s on 8 vCPUs (AMD EPYC).", "a film's one-shot HSE06 single point in VASP, after one in r²SCAN+rVV10 (12 atoms): 298 s on 16 vCPUs (AMD EPYC).", "a film's HSE06 single point in VASP, after one in r²SCAN+rVV10 (12 atoms): 2,619 s on 32 vCPUs (AMD EPYC).", "a crystal's single points in VASP, in r²SCAN+rVV10, r²SCAN, PBEsol and the LDA, with Bader's charges by critic2, 3 runs (4 atoms): 138 to 258 s each on 8 vCPUs (AMD EPYC, Intel Xeon).", "a crystal's one-shot HSE06 single point in VASP, after one in r²SCAN+rVV10, 3 runs (4 atoms): 210 to 370 s each on 8 vCPUs (AMD EPYC, Intel Xeon).", "a crystal's HSE06 single point in VASP, after one in r²SCAN+rVV10, 3 runs (4 atoms): 1,838 to 2,383 s each on 32 vCPUs (AMD EPYC, Intel Xeon)."]}